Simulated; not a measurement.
{"formula": "Li2WO3(TeO3)", "space_group": "P2_1/c", "property": "an insulator's gap by self-consistent GW, the same whatever the starting functional", "method": {"name": "QSGW, starting from the crystal as relaxed in r²SCAN", "program": "VASP 6.6.1; our DFT code", "as_run": ["QSGW, by VASP on top of our DFT code's G₀W₀, on the structure that r²SCAN relaxed in our DFT code, without spin–orbit coupling or phonons. Starting from HSE06, the levels and orbitals are iterated in both G and the screening."], "by_quantity": ["band gap, least direct gap: QSGW"], "in_general": "Quasiparticle self-consistent GW iterates the levels and orbitals until they reproduce themselves, so it doesn't depend on the starting functional. Its screening lacks the attraction between electrons and holes and is too weak, so its gaps were 0.55 eV wider than measured ones on average over 154 crystals (Großmann and colleagues, 2025). Spin–orbit coupling and phonons, which both narrow gaps, are left out. Our DFT code calculates the first step and VASP the further cycles. Our own scripts extrapolate the first step in plane waves and k-points, add the cycles' change, corrected for their coarse mesh, and interpolate onto denser bands."}, "notes": ["QSGW, by VASP on top of our DFT code's G₀W₀, on the structure that r²SCAN relaxed in our DFT code, without spin–orbit coupling or phonons. Starting from HSE06, the levels and orbitals are iterated in both G and the screening."], "values": {"band_gap_by_QSGW_in_eV": 6.71, "least_direct_gap_by_QSGW_in_eV": 6.71}, "structure": {"cell": {"a": 5.39, "b": 12.977, "c": 8.507, "beta": 124.83}, "sites": [["Li", "4e", 0.0423, 0.0674, 0.2391], ["Li", "4e", 0.262, 0.1449, 0.0192], ["W", "4e", 0.4756, 0.0926, 0.7567], ["Te", "4e", 0.1805, 0.7041, 0.932], ["O", "4e", 0.1582, 0.0564, 0.7629], ["O", "4e", 0.1928, 0.6924, 0.7092], ["O", "4e", 0.2214, 0.2486, 0.6917], ["O", "4e", 0.3058, 0.0211, 0.1622], ["O", "4e", 0.314, 0.0928, 0.5087], ["O", "4e", 0.3299, 0.6569, 0.4678]], "relaxed_in": "r²SCAN", "starting_structure": "a measured one from the Crystallography Open Database"}, "notes_on_the_results": {"notes": ["Band gap by QSGW: 6.71 eV, direct, at Γ. Other k-points, in another valley or along a flat band, lie so near an edge in energy that whether the gap is direct is too close to tell. Taken at face value, the conduction band is about as high at a point near k = (0.02, 0.06, −0.3) as at Γ. Here k is in the reciprocal axes of the conventional cell.", "Between the two edge states HSE06 gives a gap of 4.92 eV, one step of GW from it gives 6.09 and QSGW gives 6.71.", "Spin–orbit coupling narrows r²SCAN's gap by 0.11 eV, which isn't included."], "on_the_method": {"caveats": ["The numerical error is about ±0.11 eV, its largest part from the cycles' k-mesh."], "uncertainty_of_the_calculation": {"band gap": "0.11 eV"}}}, "run_times": {"this_calculation": ["Our DFT code, G₀W₀@HSE06 quasiparticle energies with their ground state (40 atoms, 8 k-points, 1,253 bands, 100 eV screening cutoff): 3.2 min on 16 vCPUs (Intel Xeon).", "Our DFT code, G₀W₀@HSE06 quasiparticle energies with their ground state (40 atoms, 12 k-points, 1,253 bands, 100 eV screening cutoff): 2.7 min on 60 vCPUs (AMD EPYC).", "Our DFT code, G₀W₀@r²SCAN quasiparticle energies with their ground state, 2 runs (40 atoms, 2 k-points): 58 s (1,253 bands, 100 eV screening cutoff) and 78 s (1,365 bands, 105 eV screening cutoff) on 4 vCPUs.", "Our DFT code, G₀W₀@r²SCAN quasiparticle energies with their ground state (40 atoms, 2 k-points, 2,523 bands, 165 eV screening cutoff): 2.7 min on 16 vCPUs (Intel Xeon).", "Our DFT code, G₀W₀@r²SCAN quasiparticle energies with their ground state (40 atoms, 2 k-points, 4,822 bands, 260 eV screening cutoff): 3.3 min on 60 vCPUs (AMD EPYC).", "Our DFT code, r²SCAN single point with band energies (40 atoms, 20 k-points, bands at 6 k-points): 18 s on 16 vCPUs (Intel Xeon).", "Our DFT code, r²SCAN single point with band energies, 2 runs (40 atoms, 20 k-points): 20 s (bands at 1 k-point) and 24 s (bands at 2 k-points) on 4 vCPUs.", "Our DFT code, r²SCAN+SOC single point with band energies (40 atoms, 20 k-points, with a search for the band edges over many further k-points): 52 s on 16 vCPUs (AMD EPYC)."]}}